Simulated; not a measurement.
{"formula": "Ti3ZnC", "space_group": "C2/m", "property": "optical response and colour of a metal", "method": {"name": "r²SCAN", "program": "dft", "known_error": "In our tests on 21 metals, its reflectance near 633 nm missed the measured one by 4 percentage points in the median, but by 19 to 28 in copper, TiN and AuAl₂, and in an earlier test by 38 in VN."}, "notes": ["The spectrum is that of independent particles, without local fields or spin–orbit coupling. The free electrons' damping isn't calculated, but taken as 0.1 eV. The transitions between bands are smeared by 0.1 eV, and their lifetimes, which would smooth peaks and dips, are left out.", "A reflectance is a flat surface's at normal incidence, and the colour is that of its mirror reflection in daylight. They and ε are means over polarisations. The film is free-standing and has that mean ε, and the sunlight is AM1.5G. The sphere is far smaller than the wavelength, and a value for a range is a mean over photon energy.", "The lowest plasmon is taken as the first energy at which ε₁ rises through zero with an ε₂ under 2, or under 5 if that zero is sharp. The strongest peak of energy loss can lie far higher. Over 8 eV ε₁ often grazes zero, so the plasmon can be many eV wide, and another zero could have counted. Its energy hasn't been tested against measurement."], "structure": {"cell": {"a": 9.687, "b": 4.319, "c": 7.319, "beta": 113.36}, "sites": [["Ti", "4i", 0.1095, 0, 0.2026], ["Ti", "4i", 0.1468, 0, 0.6578], ["Ti", "4i", 0.3601, 0, 0.0704], ["Zn", "4i", 0.3965, 0, 0.5624], ["C", "4i", 0.1229, 0, 0.9254]], "relaxed_in": "r²SCAN", "starting_structure": "a calculated one from the Alexandria database"}, "values": {"unscreened_plasma_energy_of_free_electrons_eV": 2.11, "least_unscreened_plasma_energy_over_polarisations_eV": 1.79, "polarisation_of_plasmon_and_onset": "in the direction in which the crystal conducts best", "lowest_plasmon_eV": 16.42, "interband_onset_eV": null, "reflectance_percent": {"450 nm": 45, "550 nm": 49, "633 nm": 51, "650 nm": 51}, "permittivity_at_633_nm": {"ε1": 2.3, "ε2": 19}, "interband_ε2": {"0.5 eV": 47, "0.75 eV": 40, "1 eV": 35, "1.25 eV": 26, "1.5 eV": 22, "2 eV": 19, "3 eV": 13, "5 eV": 8.2}, "colour_CIELAB": {"L*": 75, "a*": 0, "b*": 4, "C*": 4}, "sunlight_absorbed_by_an_opaque_piece_percent": 47, "daylight_through_a_10_nm_film_percent": 26, "width_of_hyperbolic_range_eV": 0.0, "absorption_of_a_small_sphere_in_water_um2_per_um3": {"400 to 700 nm": 15, "700 to 1350 nm": 5.3}, "mean_interband_ε2_from_800_to_2500_nm": 33}, "ground_state": {"method": "r²SCAN", "program": "dft", "energy_above_hull_meV_per_atom": 42, "magnetic_order": "none"}, "notes_on_the_results": {"notes": ["The free electrons' plasma energy is 2.11 eV (2.3 at 51° from a, 2.2 at 28° from c and 1.8 along b). The plasmon is given for light polarised in the direction in which the crystal conducts best. That polarisation's ε₁ first rises through zero at 0.58 eV, but with an ε₂ of 42 that is too damped to count as a plasmon. The lowest zero that is sharp, or has little loss, is the plasmon at 16.42 eV.", "For light polarised in the direction in which the crystal conducts best, the ε₂ of the transitions between bands is already over 1 at 0.3 eV, the lowest energy that is looked at, so no onset is given. A clear window, in which it stays under 1 just above the plasmon, is looked for only where the plasmon lies under 5 eV.", "At 633 nm, by axis, ε is −0.73 + 19i at 47° from a, 3.3 + 18i at 24° from c and 4.4 + 20i along b. Depending on the polarisation, the reflectance runs from 50 to 53%, a contrast of 3 points.", "The absorption of a small sphere of it in water has no strong, clear peak between 0.5 and 5 eV, but rises to 56 μm² per μm³ by 5 eV. The sphere's plasmon needs ε₁ near −3.5 and a small ε₂.", "From 3.65 eV to 4.82 eV, ε₁ is negative for one polarisation and positive for another, and that is the widest of several such stretches. But to count as hyperbolic it has to be larger in size than ε₂ in both, and no such range is 0.05 eV wide. Within that stretch it comes nearest at 4.08 eV, where ε is −1.1 + 11i at 56° from a and 2.7 + 9.3i along b.", "The remaining notes are on the crystal's structure and ground state.", "The crystal lies 42 meV per atom above another structure of this formula, one built by analogy with a form of Ti₃NiC, in space group Cmcm."]}, "run_times": {"this_property": ["r²SCAN single point with independent-particle optics (10 atoms, 400 k-points, 200-point k-mesh for the optics, 127 bands, k·p interpolation between the k-points): 1.7 min on 4 vCPUs (AMD EPYC)."]}}